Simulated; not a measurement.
{"formula": "PuNbO4", "space_group": "C2/c", "property": "effective masses", "method": {"name": "r²SCAN without spin–orbit coupling or phonons, as the bare bands' conductivity masses, averaged over each edge's carriers at 300 K", "program": "The DFT code and BoltzTraP2 26.3.1"}, "notes": ["A carrier's mass is the harmonic mean over directions.", "The distance to the next band is the least at one k-point, among the states within 0.1 eV of the edge.", "The moments are held in their order, which a real crystal may have lost at 300 K. Another order, even of nearly the same energy, can halve or double a heavy mass.", "Values are capped at 50 mₑ. A heavier mass is only rough, and the interpolation's noise can make it far too light.", "In reality an actinide's 5f bands are much changed by spin–orbit coupling and by correlation, which are left out, so the figures for any edge that is made of them are only a rough guide.", "Coordinates of k are in the reciprocal axes of the conventional cell.", "The remaining notes are on the crystal's structure and ground state.", "A partly filled 5f shell has several states in r²SCAN, and a calculation can end in one that is up to 0.1 eV per atom above the lowest, with another gap and another ranking of the magnetic orders.", "r²SCAN puts the filled 5f levels of plutonium too high and the empty ones too low, so the real gap may be much wider than r²SCAN's, as it was by 1.5 to 2 eV in our tests of three dioxides.", "With spin–orbit coupling a gap in r²SCAN is usually too narrow, so it needn't be nearer the real one than the gap without.", "r²SCAN can choose the wrong magnetic order, or give one to a crystal that really has none."], "caution": "Some of these results are doubtful; see the notes after them.", "values": {"electron_mass_mₑ": 5.7, "electron_masses_by_direction_mₑ": {"at 18° from the normal to the bc plane": 4.3, "along b": 6.1, "at 18° from c": 7.8}, "electron_density_of_states_mass_mₑ": 6.8, "effective_density_of_conduction_states_at_300_K_per_cm3": 4.5e+20, "conduction_bottom_at": "near k = (0.12, 0.01, 0.1)", "distance_to_the_next_conduction_band_of_its_spin_eV": 0.02, "hole_mass_mₑ": 36, "hole_masses_by_direction_mₑ": {"at 8° from the normal to the bc plane": 16, "at 8° from c": "over 50", "along b": "over 50"}, "hole_density_of_states_mass_mₑ": 18, "effective_density_of_valence_states_at_300_K_per_cm3": 1.9e+21, "valence_top_at": "Γ", "distance_to_the_next_valence_band_of_its_spin_eV": 0.21}, "structure": {"cell": {"a": 7.212, "b": 11.241, "c": 5.146, "beta": 130.91}, "sites": [["Pu", "4e", 0, 0.1311, 0.25], ["Nb", "4e", 0, 0.6029, 0.25], ["O", "8f", 0.151, 0.2913, 0.6598], ["O", "8f", 0.2374, 0.4692, 0.1975]], "relaxed_in": "r²SCAN", "starting_structure": "a calculated one, made by putting other elements into a structure from the Materials Project or the Crystallography Open Database and relaxing it with the learned potential PET-OMat"}, "ground_state": {"method": "r²SCAN", "program": "dft", "energy_above_hull_meV_per_atom": 0, "magnetic_order": "antiferromagnetic"}, "notes_on_the_results": {"notes": ["Holes, whose edge lies at Γ: 16.5 mₑ at 8° from the normal to the bc plane, 83 at 8° from c and 95 along b, with a harmonic mean of 36.1. Their density-of-states mass, with all bands and valleys, is 18.1 mₑ. At the edge's own wavevector, the next band of its spin lies 0.33 eV lower. Among the states within 0.1 eV of the edge, that vertical distance falls to about 0.21 eV.", "HSE06 puts the conduction bottom at zone-boundary point k = (0, 1, 0), so the electrons' masses may differ from these.", "The gap of these bands, 0.73 eV, is well under HSE06's, 2.64, so their edges may be other states than the real ones, or have other shapes.", "The remaining notes are on the crystal's structure and ground state.", "The ground state's moments on plutonium are the spins alone, without the orbital moments that spin–orbit coupling brings. The real moments on plutonium, and their order, may be quite different, or they may vanish."], "on_the_method": {"known_error": "We have no test on magnets or on bands as narrow as its electrons' and holes', whose masses depend strongly on the functional, and whose real carriers often hop as small polarons."}}, "run_times": {"this_property": ["r²SCAN single point with band energies, 6 runs (12 atoms, 245 k-points, spin-polarised): from 35 s (bands at 9 k-points) to 2.8 min (bands at 294 k-points) on 16 vCPUs, summing to 7.9 min.", "BoltzTraP2, band interpolation and Boltzmann transport (12 atoms, 12 bands, 377 irreducible k-points): 13 s on 4 vCPUs (AMD EPYC).", "Together these used 2.1 vCPU-hours."]}}